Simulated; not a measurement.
{"formula": "Ti6PdBi", "space_group": "Pm-3", "property": "relaxed structure and formation energy", "method": {"name": "r²SCAN", "program": "our DFT code", "known_error": "On alloys and other crystals with few anions or none in our tests, it missed measured formation enthalpies by 0.05 eV per atom and volumes by 1.5% on average. Its competing phases and elements may have used any of our builds. Put on one zero, their energies agreed within 0.13 meV per atom in nine of ten, but about one magnetic run in fifty ended in another state."}, "notes": ["A learned potential took the relaxation's first steps, and DFT finished it. No distortion of lower symmetry was looked for, except any that an order of spins or orbitals brings, so the crystal may be unstable against one.", "The values with spin–orbit coupling rest on a further run, with no atom moved and the spins started along c. All the others leave it out. In our tests on six compounds, our DFT code and VASP differed by 0.01 eV per atom on average in the coupling's effect on the formation energy.", "The hull is built from a list of measured and predicted phases of these elements, in the same method. Most of those were relaxed by a learned potential and then loosely by DFT, which in a few left the potential's cell as it was.", "In our tests the cohesive energies of 22 transition metals missed by 0.4 eV per atom on average, and a compound carries its elements' errors in proportion.", "Without spin–orbit coupling, which lowers free atoms of Tl, Pb, Bi and Po, the cohesive energy is too high.", "The states at the Fermi level are averaged over about 0.1 eV.", "The formation energy is relative to ω-Ti (lower in r²SCAN than its usual form), fcc Pd (ferromagnetic in r²SCAN, unlike the real metal; the moments lower that metal by about 10 meV per Pd atom) and rhombohedral Bi.", "Our list of phases has no other structure of this formula, so none was compared."], "caution": "Some of these results are doubtful; see the notes after them.", "values": {"formation_energy_eV_per_atom": -0.247, "energy_above_hull_meV_per_atom": 18, "cohesive_energy_eV_per_atom": 4.56, "band_gap_eV": 0.0, "states_at_fermi_level_per_eV_per_atom": 0.7, "unenhanced_sommerfeld_coefficient_mJ_per_K2_per_mol_of_atoms": 1.64, "density_g_per_cm3": 7.25, "volume_Å3_per_atom": 17.26, "magnetic_order": "antiferromagnetic", "kind_of_order_is_decided_in_this_method": false, "net_moment_μB_per_formula_unit": 0.0, "formation_energy_with_spin_orbit_eV_per_atom": -0.232, "band_gap_with_spin_orbit_eV": 0.0, "states_at_fermi_level_with_spin_orbit_per_eV_per_atom": 0.69, "dimensions_of_bonding": 3, "is_polar": false, "nearest_neighbours_Å": {"Ti–Ti": 2.47, "Ti–Pd": 2.86, "Ti–Bi": 2.92}, "neighbours": {"Ti": "10 Ti (1 at 2.47, 1 at 2.70 and 8 at 3.17 Å), 2 Pd at 2.86 Å and 2 Bi at 2.92 Å", "Pd": "12 Ti at 2.86 Å [distorted icosahedron]", "Bi": "12 Ti at 2.92 Å [icosahedron]"}, "lowest_mixture_of_other_formulas": [{"formula": "Ti3Bi", "space_group": "C2/m", "share_of_atoms": 0.5, "formation_energy_eV_per_atom": -0.189, "structure_is_from": "our own calculations"}, {"formula": "Ti3Pd", "space_group": "Pm-3n", "share_of_atoms": 0.5, "formation_energy_eV_per_atom": -0.342, "structure_is_from": "the Materials Project"}], "energy_above_that_mixture_meV_per_atom": 18}, "structure": {"cell": {"a": 5.168}, "sites": [["Ti", "6f", 0.2385, 0, 0.5], ["Pd", "1a", 0, 0, 0], ["Bi", "1b", 0.5, 0.5, 0.5]], "relaxed_in": "r²SCAN", "before_relaxation": {"source": "a calculated one from the Open Quantum Materials Database", "space_group": "Pm-3", "cell": {"a": 5.157}, "sites": [["Ti", "6f", 0.238, 0, 0.5], ["Pd", "1a", 0, 0, 0], ["Bi", "1b", 0.5, 0.5, 0.5]]}}, "notes_on_the_results": {"notes": ["The relaxed crystal is itself among the listed phases, one from OQMD.", "The magnetic order is undecided, since the lowest states are too close to rank with confidence. Only some starts reach its moments, and DFT often gives such a metal moments that the real one lacks, so this one's may not be real."]}, "run_times": {"relaxation_and_ground_state": ["The learned potential PET-MAD, first guess at the structure, which DFT may not use (8 atoms): 10 s on 4 vCPUs (AMD EPYC).", "Our DFT code, r²SCAN single point, 12 runs (8 atoms): from 6 s (250 k-points, light settings) to 30 s (250 k-points, spin-polarised, light settings) on 4 vCPUs (AMD EPYC), summing to 2.9 min.", "Our DFT code, r²SCAN single point, 3 runs (16 atoms, spin-polarised, light settings): from 10 s (5×5×5 k-mesh) to 21 s (128 k-points) on 16 vCPUs (AMD EPYC), summing to 42 s.", "Our DFT code, r²SCAN relaxation (8 atoms, 250 k-points, 5 steps): 12 s on 4 vCPUs (AMD EPYC).", "Our DFT code, r²SCAN relaxation, 3 runs (16 atoms, spin-polarised): from 28 s (5×5×5 k-mesh, 5 steps) to 35 s (7×7×7 k-mesh, 2 steps) on 16 vCPUs (AMD EPYC), summing to 91 s.", "Our DFT code, r²SCAN single point with band energies (16 atoms, 7×7×7 k-mesh, bands at 145 k-points, spin-polarised): 58 s on 16 vCPUs (AMD EPYC).", "Our DFT code, r²SCAN single point with density of states (16 atoms, 4×4×4 k-mesh, 8×8×8 k-mesh for the density of states, spin-polarised): 25 s on 16 vCPUs (AMD EPYC).", "Our DFT code, r²SCAN+SOC single point with density of states (16 atoms, 4×4×4 k-mesh, 8×8×8 k-mesh for the density of states): 3.5 min on 16 vCPUs (AMD EPYC).", "Together these used 2.1 vCPU-hours."]}}